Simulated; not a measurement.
{"formula": "C16H12Cd3N2O16", "space_group": "P-1", "property": "relaxed structure and formation energy", "method": {"name": "r²SCAN+rVV10", "program": "dft", "known_error": "On molecular and organic crystals with hydrogen in our tests, none with a Hubbard U, it put 14 formation energies 0.1 eV per atom below their measured enthalpies, and made volumes 5% too small, on average. Its competing phases and elements may have used one too. Put on one zero, their energies agreed within 0.13 meV per atom in nine of ten, but about one magnetic run in fifty ended in another state."}, "notes": ["The hull is built from a list of measured and predicted phases of these elements, in the same method. Most of those were relaxed by a learned potential and then loosely by DFT, which in a few left the potential's cell as it was.", "The formation energy leaves out zero-point energy, which matters with so much hydrogen.", "An organic compound can lie far above the hull and still keep, since its bonds change only over high barriers.", "The groups are judged by their atoms' distances, and leave out bonds to metals.", "A label such as H1 counts that element's sites, in the structure's order.", "The formation energy is relative to N₂ molecules, H₂ molecules, hcp Cd, graphite and O₂ molecules.", "Our list of phases has no other structure of this formula, so none was compared.", "The gap in r²SCAN+rVV10 is typically 20 to 30% too narrow, by our tests."], "values": {"formation_energy_eV_per_atom": -0.792, "energy_above_hull_meV_per_atom": 140, "cohesive_energy_eV_per_atom": 5.09, "band_gap_eV": 2.92, "gap_is_direct": false, "least_direct_gap_eV": 3.06, "density_g_per_cm3": 2.79, "volume_Å3_per_atom": 10.01, "magnetic_order": "none", "covalent_groups_of_non_metals_per_formula_unit": {"C8H2NO6": 2, "H2O": 4}, "dimensions_of_bonding": 3, "is_polar": false, "nearest_neighbours_Å": {"H–O": 0.99, "H–C": 1.08, "C–O": 1.25, "N–C": 1.33, "C–C": 1.39, "Cd–O": 2.23}, "neighbours": {"N": "2 C at 1.33 Å (119° apart) and 1 Cd at 2.34 Å", "H1, H5 and H6": "1 O at 0.99 Å, facing 1 O at 1.67 to 1.72 Å (O–H···O 163 to 172°)", "H2 and H4": "1 C at 1.08 Å", "H3": "1 O at 0.99 Å, facing 1 O at 1.77 Å (O–H···O 171°)", "Cd1": "6 O (2 at 2.23, 2 at 2.24 and 2 at 2.37 Å) [CdO₆ octahedron, angles 85 to 95°]", "Cd2": "6 O at 2.31 to 2.57 Å and 1 N at 2.34 Å", "C1, C6 and C8": "2 O at 1.25 to 1.27 Å (125 to 127° apart) and 1 C at 1.50 to 1.51 Å", "C2": "3 C (2 at 1.39 and 1 at 1.50 Å)", "C3 and C4": "1 H at 1.08 Å and 2 C at 1.39 Å (C–C–C 118°)", "C5 and C7": "1 N at 1.33 Å and 2 C at 1.39 to 1.51 Å", "O1 and O7": "2 H at 0.99 Å (104 to 105° apart) and 1 Cd at 2.23 to 2.35 Å", "O2, O3, O4, O5 and O6": "1 C at 1.25 to 1.27 Å and 1 Cd at 2.24 to 2.39 Å (C–O–Cd 119 to 141°)", "O8": "1 C at 1.26 Å and 2 Cd at 2.36 and 2.57 Å"}, "lowest_mixture_of_other_formulas": [{"formula": "NH4HCO3", "space_group": "Pccn", "share_of_atoms": 0.408, "formation_energy_eV_per_atom": -0.965, "structure_is_from": "the Materials Project"}, {"formula": "CdCO3", "space_group": "R-3c", "share_of_atoms": 0.306, "formation_energy_eV_per_atom": -1.547, "structure_is_from": "the Materials Project"}, {"formula": "C", "share_of_atoms": 0.225}, {"formula": "H2O", "space_group": "R-3", "share_of_atoms": 0.061, "formation_energy_eV_per_atom": -1.067, "structure_is_from": "the Materials Project"}], "energy_above_that_mixture_meV_per_atom": 140}, "structure": {"cell": {"a": 6.479, "b": 8.337, "c": 9.962, "alpha": 109.06, "beta": 98.72, "gamma": 98.85}, "sites": [["N", "2i", 0.3089, 0.1359, 0.5488], ["H", "2i", 0.0382, 0.3517, 0.1115], ["H", "2i", 0.1256, 0.7819, 0.6235], ["H", "2i", 0.2086, 0.7204, 0.9355], ["H", "2i", 0.2081, 0.8275, 0.2161], ["H", "2i", 0.4618, 0.2405, 0.1229], ["H", "2i", 0.5265, 0.6584, 0.984], ["Cd", "1a", 0, 0, 0], ["Cd", "2i", 0.428, 0.4363, 0.6734], ["C", "2i", 0.0845, 0.5884, 0.3354], ["C", "2i", 0.1583, 0.7814, 0.4109], ["C", "2i", 0.1711, 0.8588, 0.5591], ["C", "2i", 0.2178, 0.8844, 0.3321], ["C", "2i", 0.2508, 0.037, 0.6243], ["C", "2i", 0.2765, 0.1287, 0.7857], ["C", "2i", 0.2892, 0.0626, 0.4056], ["C", "2i", 0.3554, 0.1822, 0.3275], ["O", "2i", 0.0737, 0.7383, 0.9666], ["O", "2i", 0.0859, 0.4873, 0.6478], ["O", "2i", 0.2041, 0.515, 0.2565], ["O", "2i", 0.224, 0.0345, 0.8557], ["O", "2i", 0.3087, 0.1199, 0.1906], ["O", "2i", 0.3508, 0.2905, 0.8369], ["O", "2i", 0.4482, 0.6629, 0.8927], ["O", "2i", 0.4584, 0.3336, 0.4052]], "relaxed_in": "r²SCAN+rVV10", "before_relaxation": {"source": "a measured one from the Crystallography Open Database", "space_group": "P-1", "cell": {"a": 6.555, "b": 8.503, "c": 10.02, "alpha": 109.39, "beta": 96.87, "gamma": 100.86}, "sites": [["N", "2i", 0.3102, 0.1382, 0.5498], ["H", "2i", 0.031, 0.329, 0.104], ["H", "2i", 0.1332, 0.7979, 0.6175], ["H", "2i", 0.181, 0.728, 0.94], ["H", "2i", 0.2081, 0.8372, 0.2356], ["H", "2i", 0.48, 0.26, 0.121], ["H", "2i", 0.497, 0.651, 0.968], ["Cd", "1a", 0, 0, 0], ["Cd", "2i", 0.4316, 0.4355, 0.6714], ["C", "2i", 0.0828, 0.5928, 0.3405], ["C", "2i", 0.1594, 0.7853, 0.4147], ["C", "2i", 0.1747, 0.8629, 0.5624], ["C", "2i", 0.2172, 0.8865, 0.3347], ["C", "2i", 0.2533, 0.0398, 0.626], ["C", "2i", 0.2799, 0.1334, 0.7872], ["C", "2i", 0.2888, 0.0631, 0.4065], ["C", "2i", 0.3493, 0.1827, 0.327], ["O", "2i", 0.0662, 0.7423, 0.9595], ["O", "2i", 0.0932, 0.4801, 0.6467], ["O", "2i", 0.2048, 0.5184, 0.2674], ["O", "2i", 0.2225, 0.0418, 0.8569], ["O", "2i", 0.298, 0.1217, 0.1922], ["O", "2i", 0.3591, 0.2916, 0.836], ["O", "2i", 0.4481, 0.6568, 0.8903], ["O", "2i", 0.4538, 0.3334, 0.4032]]}}, "measured": ["Measured at an unlisted temperature: a = 6.555 Å, b = 8.503 Å, c = 10.020 Å, α = 109.39°, β = 96.87° and γ = 100.86° (Zou et al., Crystal Growth & Design, 2008; COD 4503090). The relaxed volume is 3.3% smaller. In the measured cell, the relaxed fractional coordinates put every atom but H within 0.11 Å of its measured place, and every H within 0.22 Å. A measured place of H is often rough, above all where it was found with X-rays, which hardly see H and put it too near the atom that it is bonded to."], "notes_on_the_results": {"notes": ["DFT reaches this structure both by itself and after a learned potential has taken the relaxation's first steps. No distortion of lower symmetry was looked for, except any that an order of spins or orbitals brings, so the crystal may be unstable against one.", "Through its 6 O, Cd1 shares no corner. Through its 1 N and 6 O, Cd2 shares an edge with 1 Cd. That count leaves out C.", "No moments survive from a start with parallel spins.", "The band gap is indirect, from the zone-boundary point k = (0.5, 0, −0.5) to the zone-boundary point k = (0, 0.5, 0). The least direct gap lies at Γ. Here k is in the reciprocal axes of the conventional cell."]}, "run_times": {"relaxation_and_ground_state": ["The learned potential PET-MAD, first guess at the structure, which DFT may not use (49 atoms): 18 s on 4 vCPUs (Intel Xeon).", "r²SCAN+rVV10 single point, 3 runs (49 atoms): from 17 s (24 k-points, spin-polarised) to 26 s (96 k-points) on 16 vCPUs (AMD EPYC), summing to 61 s.", "r²SCAN+rVV10 relaxation, 2 runs (49 atoms, 9 steps): 20 s (12 k-points) and 27 s (24 k-points) on 16 vCPUs (AMD EPYC).", "r²SCAN+rVV10 single point with band energies, 2 runs (49 atoms, 24 k-points): 13 s (bands at 21 k-points) and 26 s (bands at 93 k-points) on 16 vCPUs (AMD EPYC).", "Together these used 40 vCPU-minutes."]}}